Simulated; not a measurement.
{"formula": "ZnZrN2", "space_group": "P3m1", "property": "self-trapping of a carrier as a small polaron", "of": {"carrier": "electron"}, "method": {"name": "r²SCAN supercell at one k-point, searched from several distortions in PBEsol, with the carrier's self-interaction avoided by taking its energy from an orbital of the distorted, neutral cell and its forces from a run with a twentieth of it", "program": "VASP 6.6.1, with our DFT code for the permittivities", "known_error": "In 34 cases in oxides and halides, of which only three were free holes, it agreed with measurement on whether a carrier traps itself."}, "notes": ["A starting distortion around a single atom was calculated for Zr and Zn, and for no other element.", "The remaining notes are on the crystal's structure and ground state.", "The gap in r²SCAN is typically 20 to 30% too narrow, by our tests."], "values": {"trapping_energy_eV": 0.0}, "structure": {"cell": {"a": 3.279, "c": 5.274}, "sites": [["Zn", "1a", 0, 0, 0], ["Zr", "1b", "1/3", "2/3", 0.4479], ["N", "1a", 0, 0, 0.6332], ["N", "1c", "2/3", "1/3", 0.1898]], "relaxed_in": "r²SCAN", "starting_structure": "a calculated one from the Materials Project"}, "ground_state": {"method": "r²SCAN", "program": "our DFT code", "energy_above_hull_meV_per_atom": 0, "magnetic_order": "none"}, "notes_on_the_results": {"notes": ["The supercell has 72 atoms, and its images lie 9.8 Å apart. In that cell, at one mean-value k-point, away from Γ, VASP relaxed three starting distortions with PBEsol, in which none bound the electron, and then the likeliest of them with r²SCAN. In r²SCAN, at that k-point, the undistorted cell's lowest empty orbital is 77% on Zr, 13% on N and 11% on Zn, counting only what lies within spheres about the atoms, which would miss much of it if it is s-like.", "No self-trapped electron was found. From the likeliest starting structure it spread too far to count as localised in both functionals, even when the forces that it exerts on the atoms were artificially increased. So the trapping energy is given as 0. A large polaron, wider than the cell, isn't ruled out."]}, "run_times": {"this_property": ["Our DFT code, r²SCAN single point (4 atoms, 240 k-points): 5 s on 4 vCPUs (AMD EPYC).", "Our DFT code, r²SCAN DFPT Γ-point phonons, permittivity and Born charges with their ground state (4 atoms, 240 k-points, further k-points of its own for the field's response): 20 s on 4 vCPUs (AMD EPYC).", "pydefect, finite-size charge corrections, 2 runs: 3 to 4 s each on 4 vCPUs (AMD EPYC)."]}}